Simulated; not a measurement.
{"formula": "Cr3Rh", "space_group": "Pm-3n", "property": "surface energy and work function", "of": {"face": "(1 1 1)", "termination": "half a plane of Rh, with 3 Cr at 0.69 Å beneath it as cut"}, "method": {"name": "r²SCAN on a slab", "program": "dft", "known_error": "In our r²SCAN tests on four faces of Fe and Ni, work functions were 0.25 to 1.0 eV too low, and Fe's mean surface energy matched measurement; other magnets' are untested."}, "notes": ["The slab was started in the crystal's magnetic order, and no other was tried at the face.", "The surface stress is rough: in our test on one face of a metal, it went from 0.8 to 1.9 N/m with the mesh and the thickness.", "The moments are sizes, for each element's outermost atoms, however deep those lie. Each is within a sphere whose radius is about 0.4 of its atom's shortest bond, so a change in that bond at the face changes the value by that alone.", "The cut leaves half of one plane on each side, and a face that ends in a whole plane can have very different values.", "The cut breaks 38.6 Cr–Cr (2.37 to 2.92 Å) and 30.9 Cr–Rh (2.64 to 2.67 Å) bonds per nm², for the two new faces together.", "The slab is bare and stoichiometric. A learned potential (PET-OMat) chose its cut and starting positions, from which r²SCAN relaxed it. A reconstruction may have been missed, and no other thickness was tried.", "The remaining notes are on the crystal's structure and ground state.", "r²SCAN puts the magnetic metals Cr, Fe and Co too low in energy beside many of their compounds, so one that has been made can seem unstable, most of all where that element is among its competing phases.", "r²SCAN can give a metal moments that are too large, or that the real one lacks, and can choose the wrong order."], "caution": "The crystal's structure or ground state is in some doubt; see the notes after the results.", "values": {"surface_energy_J_per_m2": 2.16, "work_function_eV": 4.02, "tensile_surface_stress_averaged_over_directions_N_per_m": 0.4, "outer_atoms_move_out_from_slab_middle_A": {"Rh": -0.12}, "moment_within_spheres_of_topmost_atoms_μB": {"Cr": 3.34}, "their_moment_within_spheres_in_the_crystal_μB": {"Cr": 2.42}}, "structure": {"cell": {"a": 4.747}, "sites": [["Cr", "6c", 0.25, 0, 0.5], ["Rh", "2a", 0, 0, 0]], "relaxed_in": "r²SCAN", "starting_structure": "a calculated one from the Materials Project", "slab": {"atoms": 64, "thickness_A": 11.0, "surface_cell": {"a": 6.68, "b": 11.65, "gamma": 89.3}}}, "ground_state": {"method": "r²SCAN", "program": "dft", "energy_above_hull_meV_per_atom": 142, "magnetic_order": "antiferromagnetic"}, "notes_on_the_results": {"notes": ["Another cut of this face gives 2.17 J/m², as the mean of its two sides.", "Another cut of this face gives 2.18 J/m².", "The remaining notes are on the crystal's structure and ground state.", "In its magnetic order, a distortion strains the crystal by up to 1.1%, which is averaged out in the structure that is given."]}, "run_times": {"this_property": ["The learned potential PET-OMat, first guess at the structure, which DFT may not use (8 atoms): 7 s on 4 vCPUs (Intel Xeon).", "The learned potential PET-OMat, screening and relaxations of candidate slabs, 3 runs (at most 96 atoms): from 46 s (1 face) to 2.5 min (8 faces) on 16 vCPUs, summing to 4.6 min.", "r²SCAN relaxation in a fixed cell, 8 runs (spin-polarised, cell with vacuum): from 15 min (32 atoms, 48 k-points, 7 steps) to 4.1 h (64 atoms, 24 k-points, 7 steps) on 16 vCPUs, summing to 8.9 h.", "r²SCAN single point, 13 runs (spin-polarised): from 97 s (8 atoms, 1,944 k-points) to 61 min (16 atoms, 1,080 k-points) on 16 vCPUs, summing to 3.7 h.", "r²SCAN single point, 2 runs (64 atoms, spin-polarised, cell with vacuum): 21 min (60 k-points) and 28 min (45 k-points) on 32 vCPUs (AMD EPYC).", "Together these used 230 vCPU-hours.", "These runs were for 8 cuts of its faces together."]}}